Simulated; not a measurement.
{"property": "core-level binding energies and their shifts (XPS)", "surface": "amorphous HfO₂ with 6.7 OH per nm²", "species": "MeOH (methanol), adsorbed whole. Its O is bonded to 1 Hf of the surface. It donates 1 hydrogen bond.", "structure_from": "r²SCAN+rVV10 in our DFT code relaxed it, after a search with a learned potential. It's the lowest structure found in which the adsorbate stays whole, and its reactions, which may lead lower, weren't searched for. In that functional it lies at -1.14 eV from the clean slab and the free adsorbate.", "series": ["Core levels after adsorption of water and the alcohols, ROH, on amorphous HfO₂ with 6.7 OH per nm², changing the group R", "Core levels after adsorption of MeOH on hydroxylated amorphous oxides, changing the oxide", "Core levels after adsorption of MeOH on hydroxylated HfO₂, changing its form and face", "Core levels after adsorption of MeOH on amorphous HfO₂, changing how the surface is ended"], "slab": "The slab was cut from a glass that the learned potential PET-MAD-S 1.6 quenched from the melt, and that r²SCAN+rVV10 relaxed to zero stress. Its lower part is held, and carries three split water molecules. That potential placed the water, and annealed the slab, and r²SCAN+rVV10 then chose among several forms. Here its cell has 64 O, 28 Hf, 18 H and C in all, on 1.19 nm², which makes 0.84 of the added species per nm². This is one patch of 1.2 nm² of one glass, whose sites differ from each other and from other patches'.", "definition": "A binding energy is the energy that takes one electron out of that atom's core shell, with the other electrons relaxed and the nuclei held, as in the main line of an X-ray photoelectron spectrum (XPS). It counts from the clean face's vacuum level, with the substrate's own lines held where they are on the clean face, as spectra are aligned in practice. A measured spectrum counts from the sample's Fermi level, and so lies several eV lower, so it's the distances between the lines here, the substrate's included, that compare with one. A shift is this line less the other, so that a positive one is a higher binding energy. Its initial-state part is the change in the depth of the shell's Kohn–Sham level without a hole, and its final-state part is the rest, which is negative where the hole is better screened. Satellites, multiplets and vibrations are left out.", "method": "Plane-wave PAW DFT in VASP 6.6.1, in r²SCAN, HSE06 and PBEsol, all on that one structure, with a cutoff of 450 eV, real-space projectors, Gaussian smearing of 0.05 eV, the Γ point, and the Coulomb kernel cut off across the vacuum. The PAW files are O, Hf_sv_GW, H and C. Each energy is the difference of two self-consistent total energies, with and without the hole (ΔSCF). The hole is spherical and has no spin, and the rest of the core is frozen. The runs have no spin. The electron leaves the slab. Our own classical correction turns the thin slab, with a hole in every cell, into a thick solid with one hole. It treats the hole as a charge in a layered dielectric (after Komsa and Pasquarello, Phys. Rev. Lett. 110, 095505, 2013), whose permittivity is the slab's own answer to a field in r²SCAN. With a hole the bands' fillings are held, with few or no empty bands, so VASP's warnings of too few bands and of their order are expected. The energy is minimised until a step gains under 3 meV, or for at most 16 steps (twice, if those still gain over 30), in PBEsol from the ground state's orbitals, and then in each other functional from the last one's. That aims at the state which grows out of the ground state, though where the hole pulls an empty level down, electrons can drift into it. Charges are Bader's, from critic2, and count the hole's own. They're only a rough guide to a shift, since a hole makes its atom's basin swell, and the border between two atoms of one element moves easily. So a species' gain of Bader electrons overstates what the hole draws from the slab, most of all where its atom is bonded to the surface. A bond here is a distance within about 0.4 Å of the sum of two covalent radii.", "scale": "The calculation gives only differences, so each functional is made to match one measured line of each element, which no shift depends on: O 1s at 539.9 eV in H2O gas (as given by Ozaki et al., 2016); C 1s at 290.84 eV in CH4 gas (as given by Wang and Chong, 2025); Hf 4f7/2 at 14.2 eV from the Fermi level in hafnium (as given by the X-Ray Data Booklet), with HSE06 made to match r²SCAN on HfCl4 gas instead. ", "known_errors": "Our lab check was on OH, water and small molecules on oxides, half of them on TiO₂. r²SCAN missed 14 measured shifts between two lines of one element in one sample by 0.30 eV on average, or 11% of their mean size (HSE06 by 0.31 eV and PBEsol by 0.29 eV), and by 1.1 at most, and had the right sign in 14 of the 14 of 0.2 eV or more. It missed 4 distances between lines of unlike elements by 0.34 eV on average, or 0.16% (HSE06 by 0.26 eV and PBEsol by 0.53 eV), and by 0.5 at most. That met our own marks. It had no case like this one, with such a species on this sort of substrate, so these values' errors may be larger. A transition metal's own line in a compound is less sure: r²SCAN missed 6 measured shifts of Ti, Cr, Fe and Co between gases by 0.45 eV on average, or 18% (HSE06 by 0.30 eV). The scale of Hf is set in a metallic crystal, and carries over to other materials less well. On such scales r²SCAN's binding energies of gases were off from measurements by -0.1 to +0.1 eV for Sn, -1.2 to -0.3 eV for Ti, -1.1 to -0.3 eV for Cr, +0.3 to +0.4 eV for Fe and +0.2 to +0.9 eV for Co (at most 0.3%), and no other element was tested. A distance between such a line and another element's has that error too, and shifts between like compounds should be surer. On the molecules by which we chose the PAW files, r²SCAN's shifts differed on average from those of all-electron PySCF, whose whole core relaxes, by 0.03 eV for O (2%; 8 molecules; 0.05 eV in the final-state part alone), 0.05 eV for C (1%; 10 molecules; 0.03 eV in the final-state part alone) and 0.04 eV for Hf (2%; 3 molecules; 0.25 eV in the final-state part alone). In tests on a few insulators and semiconductors, a line moved by 0.03 eV on average and 0.16 at most with the holes twice as far apart, at the same coverage (21 holes, in PBEsol); by 0.03 eV on average and 0.10 at most with a thicker slab (9 holes, in PBEsol); by 0.01 eV on average and 0.08 at most with a finer k-mesh (15 holes, in PBEsol); by 0.03 eV on average and 0.13 at most with a cutoff of 600 eV and exact projectors (9 holes, in r²SCAN). Between our thin slabs of one compound, the distance of the substrate's own lines from each other varies by up to about 0.4 eV (0.7 in SrTiO₃). No shift of a surface species from a free molecule was checked against measurements, and such a one also has the error of the face's vacuum level. The lines are for this coverage, and include the field of the species in the other cells. In three PBEsol tests outside metals, a quarter of the coverage moved a line by 0.14 to 0.37 eV, or 14 to 27% of the species' change to the vacuum level. A line also depends on its structure: bonds 0.02 Å shorter moved one molecule's Hf 4f by 0.22 eV.", "substrate": {"about": "Its own lines are of a hole on one atom near the clean slab's middle, which is only 6 Å under its outermost atoms, moved by their initial-state shifts to the mean of that element's atoms there.", "binding_energy_eV": {"Hf 4f7/2": {"r²SCAN": 20.53, "HSE06": 20.5, "PBEsol": 20.19}, "O 1s": {"r²SCAN": 534.35, "HSE06": 534.35, "PBEsol": 534.51}}, "standard_deviation_of_those_atoms'_levels_in_r²SCAN_eV": {"Hf": 0.2, "O": 0.3}, "electronic_permittivity_in_the_slab's_middle_in_r²SCAN": 4.4, "change_of_the_vacuum_level_from_the_clean_face's_in_r²SCAN_eV": -0.29}, "lines": [{"line": "O 1s", "atom": "O1", "which_is": "O in MeOH, bonded to H and C, and to Hf of the surface", "atoms_like_it_with_itself": 1, "bond_lengths_ang": {"H": [1.0], "C": [1.43], "surface Hf": [2.29]}, "hydrogen_bonds": ["donated to O, 1.69 Å from the H"], "height_over_the_clean_face's_outermost_heavy_atom_ang": -0.9, "binding_energy_eV": {"r²SCAN": 537.68, "HSE06": 537.69, "PBEsol": 537.66}, "shifts": [{"from": "the substrate's own line", "eV": {"r²SCAN": 3.33, "HSE06": 3.34, "PBEsol": 3.15}, "initial-state_part_in_r²SCAN_eV": 1.78, "final-state_part_in_r²SCAN_eV": 1.55}, {"from": "free MeOH's O bonded to H and C", "eV": {"r²SCAN": -1.43, "HSE06": -1.41, "PBEsol": -1.52}, "initial-state_part_in_r²SCAN_eV": 0.61, "final-state_part_in_r²SCAN_eV": -2.04}], "in_r²SCAN": {"bader_charge_without_and_with_the_hole_e": [-1.26, -0.78], "species'_gain_of_bader_electrons_with_the_hole": 0.2, "correction_for_the_hole's_images_already_included_eV": 2.7}}, {"line": "C 1s", "atom": "C2", "which_is": "C in MeOH, bonded to 3 H and O", "atoms_like_it_with_itself": 1, "bond_lengths_ang": {"H": [1.09, 1.09, 1.09], "O": [1.43]}, "height_over_the_clean_face's_outermost_heavy_atom_ang": -0.6, "binding_energy_eV": {"r²SCAN": 291.25, "HSE06": 291.31, "PBEsol": 291.12}, "shifts": [{"from": "free MeOH's C bonded to 3 H and O", "eV": {"r²SCAN": -1.25, "HSE06": -1.21, "PBEsol": -1.36}, "initial-state_part_in_r²SCAN_eV": 0.26, "final-state_part_in_r²SCAN_eV": -1.51}], "in_r²SCAN": {"bader_charge_without_and_with_the_hole_e": [0.42, -0.59], "species'_gain_of_bader_electrons_with_the_hole": 0.14, "correction_for_the_hole's_images_already_included_eV": 2.76}}, {"line": "Hf 4f7/2", "atom": "Hf3", "which_is": "surface Hf bonded to 6 O, and to O of the species", "atoms_like_it_with_itself": 1, "bond_lengths_ang": {"O": [2.05, 2.07, 2.08, 2.13, 2.21, 2.34], "species O": [2.29]}, "height_over_the_clean_face's_outermost_heavy_atom_ang": -3.0, "binding_energy_eV": {"r²SCAN": 20.93, "HSE06": 20.93, "PBEsol": 20.55}, "shifts": [{"from": "the substrate's own line", "eV": {"r²SCAN": 0.4, "HSE06": 0.43, "PBEsol": 0.36}, "initial-state_part_in_r²SCAN_eV": 0.25, "final-state_part_in_r²SCAN_eV": 0.15}], "in_r²SCAN": {"bader_charge_without_and_with_the_hole_e": [2.67, 2.82], "correction_for_the_hole's_images_already_included_eV": 2.39}}], "agreement_of_the_functionals": {"shifts_whose_sign_they_agree_on": 4, "shifts_whose_sign_they_disagree_on": 0, "their_mean_span": "0.13 eV, or 8% of the shifts' mean size"}, "clean_face's_top_atoms'_binding_energies_in_r²SCAN_eV": ["O bonded to H and 2 Hf, 2.6 Å deep: 535.39", "O bonded to H and 2 Hf, 1.3 Å deep: 536.52", "Hf bonded to 6 O, 3.3 Å deep: 20.79", "O bonded to H and Hf, 1.5 Å deep: 535.20", "Hf bonded to 7 O, 3.3 Å deep: 20.74", "O bonded to 3 Hf, 3.4 Å deep: 534.43", "O bonded to 4 Hf, 3.5 Å deep: 533.94", "O bonded to 4 Hf, 3.2 Å deep: 534.44"], "structure": {"about": "In Å, with z along the outward normal. The atoms with lines are numbered, and the rest of the species and the slab's nearest atoms follow.", "cell_ang": [[11.045, 0.0, 0.0], [-0.301, 10.819, 0.0], [0.0, 0.0, 23.0]], "atoms": ["O1 0.00 0.00 0.00", "C2 0.85 -1.10 0.32", "Hf3 -0.29 0.83 -2.12", "H 0.81 -1.29 1.40", "H 0.54 -2.00 -0.22", "H 1.86 -0.83 0.04", "H -0.91 -0.21 0.35", "O -2.46 -0.63 0.88", "O -1.55 2.06 -1.07", "O -0.88 0.94 -4.10", "O 1.78 0.94 -1.98", "H -2.69 0.16 1.38", "O -1.88 -0.55 -1.82", "O 0.31 2.86 -2.74", "O 0.60 -1.24 -2.77", "H -1.95 -0.97 -2.76", "H -2.41 1.69 -0.84", "O 4.09 -0.86 -1.74", "Hf -3.48 -1.30 -0.81", "H -2.16 -2.97 0.86", "Hf 2.53 -0.76 -3.00", "H -6.02 -1.71 0.03", "Hf -0.28 2.76 -4.82", "O -2.60 -3.13 0.02", "Hf 2.49 2.68 -2.84", "O -1.10 -4.04 -2.49", "H -1.58 3.77 -0.81", "O -1.91 -1.68 -4.00"]}, "run_times": ["the ground state of a slab in VASP, in PBEsol and then r²SCAN and then HSE06, with its answer to a field (111 atoms): 1,811 s on 16 vCPUs (AMD EPYC).", "a core hole of a slab in VASP, in PBEsol and then r²SCAN and then HSE06, 3 runs (111 atoms): 989 to 1,502 s each on 16 vCPUs (AMD EPYC)."]}